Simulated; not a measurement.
{"formula": "FeB", "space_group": "Pnma", "property": "relaxed structure and ground state", "method": {"name": "r²SCAN", "program": "ABINIT 10.8.3", "in_general": "The crystal is relaxed with density functional theory in ABINIT, a plane-wave PAW code, using r²SCAN, a meta-GGA functional, with spin. DFT starts from a learned potential's guess (PET-MAD or PET-OMat) where that lies near the starting structure, and from the starting structure too where the guess goes far. A few collinear magnetic orders are tried wherever a moment survives, and the relaxation keeps the starting symmetry unless such an order lowers it. All this is at 0 K, for perfectly ordered crystals, without zero-point energy, spin–orbit coupling, a Hubbard U or long-range dispersion forces. ABINIT's PAW files are the JTH set, which was made with PBE.", "caveats": ["In our tests r²SCAN made most magnetic metals' net moments too large, a few by over half. A weak moment can be several times too large, and even a large one may not be real.", "r²SCAN puts the magnetic metals Cr, Fe and Co too low in energy beside many of their compounds, so one that has been made can seem unstable, most of all where that element is among its competing phases. In our tests, the formation energies of CoSb, Co₂P, Zr₂Co, HfCo₂, FeGe, FeSi and Cr₃Si lay about 0.1 to 0.2 eV per atom above measured ones, but those of Pt's alloys with Cr or Fe (CrPt₃, FePt, FePt₃ and Fe₃Pt) lay about as far below."]}, "notes": ["r²SCAN puts the magnetic metals Cr, Fe and Co too low in energy beside many of their compounds, so one that has been made can seem unstable, most of all where that element is among its competing phases. In our tests, the formation energies of CoSb, Co₂P, Zr₂Co, HfCo₂, FeGe, FeSi and Cr₃Si lay about 0.1 to 0.2 eV per atom above measured ones, but those of Pt's alloys with Cr or Fe (CrPt₃, FePt, FePt₃ and Fe₃Pt) lay about as far below.", "In our tests r²SCAN made most magnetic metals' net moments too large, a few by over half. A weak moment can be several times too large, and even a large one may not be real."], "values": {"volume_Å3_per_atom": 8.13, "density_g_per_cm3": 6.81, "formation_energy_eV_per_atom": -0.251, "band_gap_eV": 0.0, "magnetic_order": "antiferromagnetic", "net_spin_moment_μB_per_formula_unit": 0.0, "largest_atomic_spin_moment_μB": 2.19}, "structure": {"cell": {"a": 5.487, "b": 2.927, "c": 4.048}, "sites": [["Fe", "4c", 0.1805, 0.25, 0.1207], ["B", "4c", 0.0358, 0.25, 0.6159]], "relaxed_in": "r²SCAN", "starting_structure": "a measured one from the Crystallography Open Database", "before_relaxation": {"space_group": "Pnma", "cell": {"a": 5.502, "b": 2.948, "c": 4.06}, "sites": [["Fe", "4c", 0.1771, 0.25, 0.1199], ["B", "4c", 0.0363, 0.25, 0.6141]]}}, "measured": ["Measured at 300 K: a = 5.502 Å, b = 2.948 Å and c = 4.060 Å (Bocarsly et al., Chemistry of Materials, 2019; COD 4003012). The relaxed volume is 1.3% smaller. In the measured cell, the relaxed fractional coordinates put every atom within 0.02 Å of its measured place."], "notes_on_the_results": {"notes": ["Relaxed FeB: space group Pnma, 8 atoms in the primitive cell, 8.13 Å³ per atom, 6.81 g/cm³", "Neighbours: Fe has 7 B at 2.14 to 2.19 Å and 10 Fe at 2.61 to 2.94 Å. B has 2 B at 1.78 Å (110° apart) and 7 Fe at 2.14 to 2.19 Å.", "Formation energy: −0.251 eV per atom, from ferromagnetic bcc Fe (space group Im-3m) and α-rhombohedral B (space group R-3m).", "Magnetism: antiferromagnetic, with no net moment. Spins are parallel out to 2.61 Å, and opposed in half of the Fe–Fe pairs at 2.65 Å and in 1/4 at 2.93 Å. The moments within atomic spheres, whose radii are about 0.4 of each atom's shortest bond and so grow with it, are Fe ±2.19 and ±1.91; B ±0.06 and ±0.03 μB.", "This is the lowest state found from 21 collinear starts. On the structure relaxed from parallel spins, rougher runs with fewer k-points give the states these energies in meV per Fe, by the share of Fe–Fe pairs that are opposed: parallel, 0; this order (1/6 at 2.62 Å, none at 2.92 Å, half at 2.94 Å and half at 3.93 Å), +5.5; 1/3 at 2.62 Å, none at 2.92 Å, half at 2.94 Å and all at 3.93 Å, +31; 1/3 at 2.62 Å, none at 2.92 Å, all at 2.94 Å and all at 3.93 Å, +41; all at 2.62 Å, none at 2.92 Å, none at 2.94 Å and all at 3.93 Å, +110. With each relaxed and with the full k-points, this state lies 10.8 meV per Fe below parallel spins. The list leaves out further states, from +49 up.", "This order strains the crystal by up to 0.3% and shifts atoms by up to 0.04 Å, which is averaged out in the structure above.", "Band gap (r²SCAN): none, so it is a metal. The density of states at the Fermi level, averaged over about 0.1 eV, is 0.42 per eV per atom."]}, "run_times": {"this_calculation": ["ABINIT, r²SCAN single point, 30 runs: from 78 s (8 atoms, 360 k-points, light settings) to 7.0 h (32 atoms, 96 k-points, spin-polarised, light settings) on 16 vCPUs, summing to 22 h.", "The learned potential PET-OMat, finite-difference Hessian to precondition DFT's relaxation, 5 runs: from 9 s (8 atoms) to 12 s (16 atoms) on 4 vCPUs, summing to 52 s.", "ABINIT, r²SCAN relaxation, 5 runs (spin-polarised): from 11 min (8 atoms, 672 k-points, 2 steps) to 95 min (16 atoms, 140 k-points, 5 steps) on 16 vCPUs (AMD EPYC), summing to 4.3 h.", "ABINIT, r²SCAN single point with band energies, 2 runs (16 atoms, 336 k-points, bands at 258 k-points, spin-polarised): 76 to 82 min each on 16 vCPUs (AMD EPYC).", "Together these used 459 vCPU-hours."]}}